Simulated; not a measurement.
{"formula": "Sc5CoRu4", "space_group": "P4/mmm", "property": "magnetic moments under pressure", "method": {"name": "r²SCAN, from cells of slightly less and more volume with the shape and atoms relaxed, at 0 K", "program": "dft", "known_error": "In our tests of r²SCAN on three strongly magnetic metals, the net moment's fall with pressure was within 12% of the measured one in two of them, but three times too small in YFe₂, and in 29 crystals whose d ln m/d ln V was 1 or more, another meta-GGA found no magnetic order in half, and typically differed by a factor of two in the rest."}, "notes": ["The remaining notes are on the crystal's structure and ground state.", "r²SCAN puts the magnetic metals Cr, Fe and Co too low in energy beside many of their compounds, so one that has been made can seem unstable, most of all where that element is among its competing phases.", "r²SCAN can give a metal moments that are too large, or that the real one lacks, and can choose the wrong order."], "values": {"log_moment_slope_with_log_volume": 2.39, "hydrostatic_bulk_modulus_GPa": 137}, "structure": {"cell": {"a": 3.192, "c": 15.848}, "sites": [["Sc", "1a", 0, 0, 0], ["Sc", "2g", 0, 0, 0.2013], ["Sc", "2g", 0, 0, 0.4017], ["Co", "1d", 0.5, 0.5, 0.5], ["Ru", "2h", 0.5, 0.5, 0.101], ["Ru", "2h", 0.5, 0.5, 0.3037]], "relaxed_in": "r²SCAN", "starting_structure": "a calculated one from the Alexandria database"}, "ground_state": {"method": "r²SCAN", "program": "dft", "energy_above_hull_meV_per_atom": 7, "magnetic_order": "ferromagnetic"}, "notes_on_the_results": {"notes": ["With 2% less and more volume (steps of 0.02 in ln V), and the shape and atoms relaxed, in the same magnetic order, the pressure changes by +2.86 and −2.63 GPa, which is a bulk modulus of 137 GPa. Each 1% of volume changes a by 0.33% and c by 0.34%.", "The integral of the spin density's size, which is 0.25 μB per atom, changes by −4.91% when squeezed and by +4.66% when stretched, so d ln m/d ln V is 2.39. The net moment changes by −0.010 and +0.009 μB per formula unit."]}, "run_times": {"this_property": ["r²SCAN relaxation in a fixed cell, 5 runs (10 atoms, 512 k-points, spin-polarised): from 14 s (1 step) to 32 s (3 steps) on 16 vCPUs (AMD EPYC), summing to 1.9 min."]}}